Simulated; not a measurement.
{"formula": "CuInZrSe3", "space_group": "Cmcm", "property": "point defect", "of": {"defect": "Mg on Cu's site"}, "method": {"name": "HSE06 supercell at one k-point, with the atoms held where r²SCAN left them after a search in PBEsol, and corrected for its size", "program": "VASP 6.6.1, with our DFT code for the band gap and the permittivities, and pydefect 0.10.1 for the correction"}, "notes": ["Only the nearest neighbours are listed, so longer bonds may be left out.", "A shallow level's depth isn't the hybrid's own, since the model takes its mass and permittivity from the study in r²SCAN.", "The remaining notes are on the crystal's structure and ground state.", "r²SCAN puts Cu's and Ag's filled d levels too high, so such a compound's gap is typically 0.6 to 1.1 eV too narrow, and can close."], "caution": "Some of these results are doubtful; see the notes after them.", "values": {"host_band_gap_eV": 0.79, "stable_charges": [1, 0], "transition_levels": [{"charges": "+1/0", "above_valence_band_eV": 0.79, "below_conduction_band_eV": 0.0, "kind": "shallow donor"}]}, "structure": {"cell": {"a": 3.845, "b": 14.425, "c": 10.137}, "sites": [["Cu", "4c", 0, 0.4647, 0.25], ["In", "4c", 0, 0.749, 0.25], ["Zr", "4a", 0, 0, 0], ["Se", "4c", 0, 0.0691, 0.25], ["Se", "8f", 0, 0.3716, 0.0532]], "relaxed_in": "r²SCAN", "starting_structure": "a calculated one from the Alexandria database"}, "ground_state": {"method": "r²SCAN", "program": "our DFT code", "energy_above_hull_meV_per_atom": 51, "magnetic_order": "none"}, "notes_on_the_results": {"notes": ["Charges from +1 to −1 were calculated, in a supercell of 60 atoms whose images lie 10.1 Å apart. There, at one mean-value k-point, away from Γ, VASP relaxed ten defect structures with PBEsol, and then, with r²SCAN, the best at each charge that the defect held. A relaxation stops, often at its first step in the second functional, once it is predicted to gain under 4 meV more in the first or 8 meV in the second, and that gain is counted. One that runs out of steps may have up to 50 meV left. The size correction (after Kumagai and Oba) uses a static permittivity of 40 to 75 by axis, from our DFT code's perturbation theory with r²SCAN. That functional gives this crystal a direct gap of only 0.44 eV, so the permittivity is a rough one, from a coarse k-mesh that avoids the points of high symmetry.", "VASP then ran HSE06 on two of the defect's structures and on the perfect cell, with the atoms held. Those are the states that were stable in r²SCAN or might become so, and the hybrid hasn't tested any other charge. The valence-band top is the perfect cell's highest level, moved by r²SCAN's step from its k-point to the true top, and the gap of 0.8 eV is HSE06's by our DFT code.", "As the Fermi level rises through the gap, the defect's charge goes from +1 to 0. (+1/0) is shallow: no deeper state of its electron was found, and a hydrogen-like model with a calculated band mass of 0.51 free-electron masses binds it by under 0.01 eV. No negative state was found to be stable in the gap.", "Counting from the valence-band top, the study from r²SCAN's energies, in the same gap, has (+1/0) shallow, under 0.01 eV from the conduction-band bottom by a hydrogen-like model.", "At a charge of +1, it has 4 Se at 2.45 to 2.50 Å, where Cu had 4 Se at 2.40 to 2.44 Å.", "In HSE06 some of the charge is in a band at a charge of 0, so that state is left out.", "At a charge of −1 the extra electrons spread widely from each of the search's usual starting structures that settled in PBEsol, whose conduction band lies too low. So four distorted starting structures were relaxed again at a k-point where that band lies 0.36 eV higher. None gave a settled structure with those electrons localised in the gap. A DX centre isn't ruled out.", "These further numbers aren't settled. A state at a charge of 0 isn't counted, since some of the charge is in a band. If it is counted, then by HSE06's own states, at +1 and 0, (+1/0) lies 0.09 eV below the conduction-band bottom. The energy of so spread an electron depends on the cell. At its one k-point, the perfect crystal's lowest empty level lies 0.08 eV above the conduction-band bottom, and the electron gains up to 0.09 eV by exchange with itself."], "on_the_method": {"known_error": "Twenty donors' levels were 0.13 eV from measured ones on average, but the eight deeper than 0.1 eV were 0.3 off and the worst 1.2."}}, "run_times": {"this_property": ["Our DFT code, r²SCAN single point, 2 runs (12 atoms): 12 s (48 k-points) and 21 s (144 k-points) on 4 vCPUs (AMD EPYC).", "Our DFT code, HSE06 single point with band energies (12 atoms, 81 k-points, bands at 4 k-points): 4.2 min on 16 vCPUs (AMD EPYC).", "Our DFT code, HSE06 single point (12 atoms, 81 k-points): 1.8 min on 16 vCPUs (AMD EPYC).", "Our DFT code, r²SCAN single point with band energies (12 atoms, 80 k-points, bands at 4 k-points): 17 s on 4 vCPUs (AMD EPYC).", "Our DFT code, r²SCAN DFPT permittivity and Born charges with their ground state (12 atoms, 48 k-points): 4.4 min on 16 vCPUs (AMD EPYC).", "Our DFT code, r²SCAN DFPT Γ-point phonons with their ground state (12 atoms, 48 k-points): 22 min on 16 vCPUs (AMD EPYC).", "pydefect, finite-size charge corrections, 10 runs: 2 to 3 s each on 4 vCPUs, summing to 24 s.", "Its runs, timed or not, include those on the perfect crystal, and the semilocal search for the defect's structures."]}}